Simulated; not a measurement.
{"formula": "Hf2ZrPd4Sb4", "space_group": "Pm", "property": "band gap", "method": {"name": "HSE06, without phonons or spin–orbit coupling, but for the values that name the coupling", "program": "dft", "known_error": "In our tests HSE06 closed several narrow gaps, of up to 0.3 eV, and an optical one of 0.75 eV. A zero can also be false where the real crystal has a lower symmetry."}, "structure": {"cell": {"a": 6.895, "b": 4.169, "c": 7.966, "beta": 90.8}, "sites": [["Hf", "1a", 0, 0, 0], ["Hf", "1b", 0.4355, 0.5, 0.4999], ["Zr", "1a", 0.5131, 0, 0.9], ["Pd", "1a", 0.1174, 0, 0.6381], ["Pd", "1a", 0.5822, 0, 0.2684], ["Pd", "1b", 0.3437, 0.5, 0.1403], ["Pd", "1b", 0.8227, 0.5, 0.7724], ["Sb", "1a", 0.1846, 0, 0.3164], ["Sb", "1a", 0.724, 0, 0.5794], ["Sb", "1b", 0.2254, 0.5, 0.8206], ["Sb", "1b", 0.7429, 0.5, 0.1062]], "relaxed_in": "r²SCAN", "starting_structure": "a calculated one from the Open Quantum Materials Database"}, "values": {"band_gap_eV": 0.0, "band_gap_with_spin_orbit_eV": 0.0}, "ground_state": {"method": "r²SCAN", "program": "dft", "energy_above_hull_meV_per_atom": 97, "band_gap_eV": 0.0, "band_gap_with_spin_orbit_eV": 0.0, "magnetic_order": "none"}, "notes_on_the_results": {"notes": ["The valence and conduction bands overlap, by at least 0.42 eV.", "When HSE06 is made self-consistent with spin–orbit coupling, any gap is still under 0.05 eV."]}, "run_times": {"this_property": ["HSE06 single point with band energies (11 atoms, 72 k-points, bands at 10 k-points): 39 s on 16 vCPUs (AMD EPYC).", "HSE06+SOC single point with band energies (11 atoms, 72 k-points, bands at 3 k-points): 5.8 min on 32 vCPUs (Intel Xeon).", "Together these used 3.3 vCPU-hours."]}}